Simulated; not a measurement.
{"material": "amorphous SiO₂/largely crystalline HfO₂ with an oxide layer of 50% Lu and 50% P", "family": "dipole layers between amorphous silica and largely crystalline hafnia", "design": {"dopant": "P", "codopant": "Lu", "share": 50}, "added_cations_1e14_per_cm2": {"Lu": 3.63, "P": 3.63}, "method": "Learned potentials made this structure. NEP89 quenched the two films, and PET-MAD relaxed them, and then, with every mass set to 25 u, melted the middle of the stack at 5000 K, held it at 3200 K for 4.5 ps, cooled it to 1400 K in 9 ps and then to 100 K, and relaxed it. r²SCAN at 500 eV (PAW, Γ point, dipole correction) then relaxed it for up to 12 steps, towards 0.12 eV/Å. Atoms tagged 0 stayed where the potentials put them, and those tagged 2 moved as one body. The undoped stacks' and crystalline oxides' values were calculated beforehand in the DFT code, with the same PAW files. A threshold shift is the vacuum step of a blank, which is the same stack with a layer of HfO₂, less this stack's. In trials with P alone, no chain of bonds joined the silica to the hafnia in 3 of 16 cells. The shift of such a cell is that of two separate faces with the oxide between them, and not of a bonded gate stack.", "check_against_measurements": "This method missed its check: for six elements, differences between mean shifts were 0.32 V off, where 0.25 was allowed and predicting no change gives 0.44. That supports a large change's direction, and not its size. The other quantities are unchecked. No measured shift was compared for Lu. No measured shift was compared for P.", "limits": "There is no silicon channel, gate metal or fixed charge, and the layer was put at the interface by hand. The potentials have no explicit long-range electrostatics. PET-MAD's energies favour large dipoles more than r²SCAN's do, so it probably exaggerates differences between layers. The slab's free faces can set its gap. The melt's height is fixed by an assumed volume for each oxide, which the added thickness mostly repeats.", "note": "This is one small glass. Its step scatters from glass to glass by 0.6 to 1.2 V, depending on the layer, so only the mean of many is a prediction. A state's shares are as the DFT code divides it among the atoms, and another division would give other shares.", "zero_of_the_shifts": "The blank only adds HfO₂ to HfO₂, which should shift nothing, yet its vacuum step lies 0.26 ± 0.05 V from that of the stack with no layer, for an unknown cause. So the zero of these shifts is unsure by about that much, and those from the blank were mostly more negative than the measured ones.", "threshold_shift_of_all_cells_V": {"mean": -0.295, "standard_error": 0.094, "cells": 126, "mean_from_the_stack_with_no_layer": -0.034}, "r2SCAN": {"vacuum_step_hafnia_less_silica_eV": -1.782, "slab_gap_eV": 3.038, "highest_filled_state_shares": {"O": 0.94, "Si": 0.04, "Hf": 0.03, "P": 0.0, "Lu": 0.0}, "lowest_empty_state_shares": {"O": 0.4, "Si": 0.0, "Hf": 0.58, "P": 0.0, "Lu": 0.02}, "threshold_shift_V": 1.328, "largest_force_left_eV_per_angstrom": 0.073, "dopants": {"Lu": {"effective_coordination_number": 5.09, "oxygen_bond_angstrom": 2.193, "share_of_its_oxygens_on_Si": 0.29, "share_of_its_oxygens_on_Hf": 0.47}, "P": {"effective_coordination_number": 3.96, "oxygen_bond_angstrom": 1.539, "share_of_its_oxygens_on_Si": 0.06, "share_of_its_oxygens_on_Hf": 0.62}}, "Si_O_Si_bridges": 42, "oxygens_on_one_Si": 12, "O_O_bonds": 0}, "structure_from_the_learned_potentials": {"cell_angstrom": [10.5, 10.5, 30.0], "elements": "O O Si Si Si O O O Si O O Si O O Si O Si O Si Si O O O O O Si O Si O O O O Si O Si Si O O Si O O O O Si O O O O O O Si O O Si O O O O O O Si O Si O Si Si O O O Si Si O O O O O O O Hf O O Hf O Hf O Hf Hf O Hf O Hf Hf O O Hf O O O Hf O O O O O O Hf O O Hf O O Hf O O Hf O Hf O Hf O Hf Hf Hf O Hf O Hf O O O Hf O O O O O O O O O Hf O O Hf O O O O O O O O P Lu Lu O O P O O P P O O O Lu Lu O", "tags": "111000111001100110111010000111100000001000100111101011110011111010111000221111211121221112211211222122211221112111112111122122111212121122111112111111111111111111111111", "positions_angstrom": [[5.184, 0.75, 11.173], [10.399, 10.413, 10.993], [0.698, 6.302, 10.981], [5.177, 0.056, 6.934], [10.236, 8.836, 7.32], [8.065, 0.122, 8.633], [3.125, 1.57, 13.037], [2.64, 0.554, 10.602], [8.01, 2.287, 10.595], [1.141, 4.42, 7.714], [4.697, 5.555, 5.754], [4.691, 1.099, 12.742], [8.189, 0.774, 10.973], [2.021, 5.082, 5.349], [1.091, 3.98, 6.148], [10.13, 7.873, 13.634], [1.191, 7.804, 13.355], [6.965, 6.523, 6.897], [9.059, 10.085, 9.968], [4.701, 4.06, 9.37], [1.314, 6.456, 9.506], [5.476, 10.496, 8.497], [7.98, 6.653, 9.297], [4.266, 1.364, 6.535], [8.49, 2.088, 6.905], [3.159, 6.142, 5.879], [2.283, 10.496, 5.564], [5.545, 1.147, 9.662], [0.344, 4.76, 11.201], [1.546, 2.842, 9.806], [5.268, 4.198, 10.867], [9.384, 10.019, 6.524], [2.674, 8.983, 6.078], [4.204, 9.258, 6.655], [2.622, 1.268, 6.548], [8.585, 3.684, 6.561], [8.774, 4.814, 7.741], [2.877, 6.382, 7.467], [2.573, 1.665, 9.494], [6.706, 0.15, 6.328], [2.934, 7.616, 5.196], [1.292, 8.655, 6.909], [5.041, 10.326, 13.655], [8.154, 0.487, 7.055], [1.854, 2.555, 5.969], [8.091, 8.905, 10.598], [3.247, 4.718, 9.365], [3.726, 1.513, 17.965], [9.454, 2.854, 10.091], [9.471, 7.399, 7.127], [6.079, 3.776, 12.236], [7.084, 4.106, 5.97], [7.521, 6.622, 11.862], [0.345, 3.216, 10.83], [6.705, 2.292, 9.524], [9.954, 6.184, 16.046], [10.009, 3.853, 5.714], [5.543, 4.683, 8.117], [1.907, 9.206, 13.048], [9.901, 7.181, 11.027], [8.354, 7.353, 10.696], [6.121, 5.036, 13.247], [9.514, 4.794, 15.26], [2.164, 1.002, 8.107], [7.337, 6.117, 13.379], [2.068, 5.464, 8.53], [0.805, 2.503, 12.213], [4.211, 2.326, 9.293], [7.563, 3.33, 11.76], [8.352, 6.4, 7.76], [6.032, 5.204, 6.644], [10.206, 9.215, 8.901], [9.401, 3.187, 23.16], [1.895, 10.048, 22.541], [7.448, 6.718, 22.332], [10.189, 6.34, 18.994], [9.959, 8.39, 17.473], [7.713, 6.646, 19.545], [3.338, 8.448, 22.99], [1.826, 7.048, 14.712], [5.528, 1.132, 20.408], [1.364, 0.366, 12.121], [9.979, 8.532, 24.804], [5.955, 3.631, 21.982], [1.926, 1.453, 24.466], [3.106, 1.412, 22.803], [0.929, 6.834, 17.339], [5.063, 5.63, 21.916], [1.055, 6.61, 20.725], [4.155, 3.23, 22.956], [8.712, 1.269, 22.955], [0.645, 10.416, 20.864], [9.898, 10.361, 19.21], [6.836, 4.604, 23.7], [6.028, 10.22, 21.792], [4.961, 3.72, 20.14], [9.792, 6.882, 22.919], [7.238, 7.595, 24.731], [5.963, 6.468, 23.779], [2.251, 8.375, 17.394], [9.906, 10.023, 22.665], [1.53, 3.404, 22.666], [2.006, 8.5, 24.62], [6.855, 1.88, 22.41], [7.647, 8.924, 21.084], [0.652, 6.774, 24.38], [1.749, 6.664, 22.681], [10.093, 1.656, 21.301], [8.687, 4.793, 19.547], [2.44, 4.82, 20.877], [1.918, 4.879, 24.689], [3.496, 8.467, 19.123], [0.308, 4.049, 14.624], [0.666, 9.581, 15.543], [8.992, 8.351, 19.333], [2.172, 1.589, 20.984], [8.745, 5.092, 22.921], [4.811, 6.659, 19.204], [0.896, 3.155, 20.627], [5.156, 9.048, 20.213], [6.127, 7.289, 20.717], [3.049, 5.024, 22.98], [0.538, 3.236, 24.36], [0.07, 8.352, 20.671], [8.408, 8.391, 23.326], [9.921, 1.271, 24.648], [5.587, 2.237, 18.834], [10.005, 3.284, 19.065], [10.215, 4.938, 21.146], [7.405, 10.185, 23.324], [3.691, 5.022, 19.235], [9.942, 5.062, 24.701], [2.206, 6.536, 19.029], [5.422, 8.24, 22.542], [7.716, 4.329, 21.211], [2.903, 7.912, 21.046], [3.967, 6.615, 24.041], [4.333, 10.372, 23.228], [2.13, 9.932, 19.48], [4.353, 3.799, 17.581], [1.848, 3.024, 14.062], [2.478, 2.683, 16.098], [5.005, 9.374, 17.388], [0.713, 10.121, 24.254], [1.665, 6.786, 12.165], [10.374, 1.16, 16.537], [2.964, 4.782, 14.211], [5.441, 2.529, 13.034], [7.022, 9.418, 16.013], [7.318, 3.348, 18.721], [9.044, 10.496, 14.688], [4.257, 6.826, 15.062], [6.478, 9.826, 17.395], [8.998, 8.295, 15.266], [8.802, 2.227, 17.6], [8.794, 3.804, 16.303], [7.068, 7.432, 14.315], [10.416, 0.365, 15.179], [2.185, 3.449, 18.58], [6.7, 0.881, 17.59], [3.102, 2.821, 17.467], [2.965, 6.04, 15.102], [2.505, 5.653, 16.532], [7.333, 9.14, 18.435], [8.575, 5.316, 14.041], [5.364, 8.672, 14.835], [0.936, 10.038, 17.683], [0.784, 1.17, 14.208]]}, "structure_after_r2SCAN": {"cell_angstrom": [10.5, 10.5, 30.0], "elements": "O O Si Si Si O O O Si O O Si O O Si O Si O Si Si O O O O O Si O Si O O O O Si O Si Si O O Si O O O O Si O O O O O O Si O O Si O O O O O O Si O Si O Si Si O O O Si Si O O O O O O O Hf O O Hf O Hf O Hf Hf O Hf O Hf Hf O O Hf O O O Hf O O O O O O Hf O O Hf O O Hf O O Hf O Hf O Hf O Hf Hf Hf O Hf O Hf O O O Hf O O O O O O O O O Hf O O Hf O O O O O O O O P Lu Lu O O P O O P P O O O Lu Lu O", "tags": "111000111001100110111010000111100000001000100111101011110011111010111000221111211121221112211211222122211221112111112111122122111212121122111112111111111111111111111111", "positions_angstrom": [[5.175, 0.725, 11.162], [10.387, 10.34, 11.013], [0.672, 6.26, 10.972], [5.177, 0.056, 6.934], [10.236, 8.836, 7.32], [8.065, 0.122, 8.633], [3.109, 1.505, 13.024], [2.632, 0.515, 10.594], [8.011, 2.263, 10.591], [1.141, 4.42, 7.714], [4.697, 5.555, 5.754], [4.678, 1.051, 12.73], [8.208, 0.757, 10.978], [2.021, 5.082, 5.349], [1.091, 3.98, 6.148], [10.083, 7.847, 13.599], [1.148, 7.757, 13.343], [6.965, 6.523, 6.897], [9.048, 10.058, 9.965], [4.693, 4.054, 9.362], [1.29, 6.437, 9.502], [5.476, 10.496, 8.497], [7.944, 6.643, 9.283], [4.266, 1.364, 6.535], [8.49, 2.088, 6.905], [3.159, 6.142, 5.879], [2.283, 10.496, 5.564], [5.537, 1.142, 9.658], [0.378, 4.711, 11.229], [1.554, 2.822, 9.811], [5.244, 4.159, 10.865], [9.384, 10.019, 6.524], [2.674, 8.983, 6.078], [4.204, 9.258, 6.655], [2.622, 1.268, 6.548], [8.585, 3.684, 6.561], [8.774, 4.814, 7.741], [2.877, 6.382, 7.467], [2.574, 1.642, 9.5], [6.706, 0.15, 6.328], [2.934, 7.616, 5.196], [1.292, 8.655, 6.909], [5.033, 10.272, 13.633], [8.154, 0.487, 7.055], [1.854, 2.555, 5.969], [8.078, 8.881, 10.595], [3.24, 4.711, 9.364], [3.64, 1.326, 17.894], [9.449, 2.844, 10.085], [9.471, 7.399, 7.127], [6.051, 3.72, 12.228], [7.084, 4.106, 5.97], [7.459, 6.585, 11.832], [0.344, 3.177, 10.826], [6.707, 2.269, 9.524], [9.873, 6.064, 15.979], [10.009, 3.853, 5.714], [5.543, 4.683, 8.117], [1.899, 9.152, 13.079], [9.852, 7.1, 11.02], [8.315, 7.324, 10.686], [6.071, 4.982, 13.235], [9.451, 4.68, 15.186], [2.164, 1.002, 8.107], [7.303, 6.039, 13.333], [2.068, 5.464, 8.53], [0.786, 2.42, 12.192], [4.205, 2.312, 9.291], [7.541, 3.289, 11.762], [8.352, 6.4, 7.76], [6.032, 5.204, 6.644], [10.206, 9.215, 8.901], [9.287, 2.952, 23.123], [1.781, 9.813, 22.504], [7.332, 6.49, 22.298], [10.092, 6.116, 18.944], [9.872, 8.207, 17.443], [7.619, 6.424, 19.539], [3.224, 8.213, 22.953], [1.744, 6.94, 14.687], [5.423, 0.951, 20.381], [1.357, 0.294, 12.11], [9.866, 8.297, 24.768], [5.846, 3.395, 21.947], [1.812, 1.218, 24.429], [2.993, 1.177, 22.766], [0.848, 6.645, 17.297], [4.952, 5.394, 21.895], [0.954, 6.376, 20.678], [4.041, 2.995, 22.919], [8.599, 1.034, 22.918], [0.52, 10.186, 20.837], [9.779, 10.138, 19.203], [6.723, 4.369, 23.663], [5.918, 10.007, 21.76], [4.862, 3.52, 20.103], [9.678, 6.647, 22.882], [7.125, 7.36, 24.694], [5.849, 6.233, 23.742], [2.152, 8.192, 17.367], [9.792, 9.788, 22.628], [1.417, 3.169, 22.629], [1.893, 8.265, 24.583], [6.743, 1.642, 22.383], [7.537, 8.702, 21.051], [0.538, 6.539, 24.343], [1.635, 6.428, 22.644], [9.981, 1.433, 21.275], [8.573, 4.569, 19.51], [2.327, 4.597, 20.828], [1.804, 4.644, 24.652], [3.4, 8.259, 19.091], [0.263, 3.94, 14.595], [0.605, 9.477, 15.528], [8.891, 8.12, 19.295], [2.053, 1.372, 20.946], [8.632, 4.856, 22.884], [4.709, 6.453, 19.186], [0.772, 2.931, 20.59], [5.048, 8.85, 20.187], [6.019, 7.076, 20.687], [2.936, 4.789, 22.944], [0.424, 3.001, 24.323], [-0.038, 8.114, 20.643], [8.294, 8.156, 23.289], [9.808, 1.036, 24.611], [5.481, 2.043, 18.796], [9.893, 3.057, 19.018], [10.1, 4.71, 21.109], [7.292, 9.95, 23.287], [3.59, 4.818, 19.192], [9.828, 4.827, 24.664], [2.112, 6.33, 18.984], [5.309, 8.004, 22.506], [7.607, 4.087, 21.174], [2.806, 7.674, 21.017], [3.854, 6.38, 24.004], [4.22, 10.137, 23.191], [2.023, 9.704, 19.48], [4.275, 3.62, 17.548], [1.815, 2.937, 14.018], [2.454, 2.545, 16.015], [4.909, 9.187, 17.364], [0.6, 9.886, 24.217], [1.641, 6.774, 12.14], [10.418, 1.076, 16.56], [2.912, 4.695, 14.136], [5.421, 2.476, 13.039], [6.935, 9.27, 15.99], [7.213, 3.154, 18.656], [8.974, 10.469, 14.796], [4.183, 6.721, 15.025], [6.382, 9.622, 17.381], [8.942, 8.206, 15.249], [8.696, 2.08, 17.481], [8.716, 3.689, 16.228], [7.04, 7.328, 14.302], [10.39, 0.288, 15.192], [2.088, 3.25, 18.5], [6.616, 0.668, 17.607], [3.028, 2.644, 17.403], [2.892, 5.932, 15.05], [2.437, 5.507, 16.472], [7.224, 8.887, 18.397], [8.543, 5.207, 13.95], [5.3, 8.559, 14.762], [0.839, 9.851, 17.68], [0.726, 1.07, 14.184]]}, "run_times": ["melt and quench of 2 cells with the learned potential PET-MAD, 64 runs (168 atoms): 2,691 to 5,800 s each on 4 vCPUs (AMD EPYC, Intel Xeon).", "r²SCAN relaxation, 128 runs (168 atoms): 142 to 1,393 s each on 16 vCPUs (AMD EPYC, Intel Xeon).", "HSE06 single point, 4 runs (168 atoms): 432 to 876 s each on 16 vCPUs (AMD EPYC, Intel Xeon)."]}